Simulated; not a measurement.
{"material": "amorphous SiO₂/largely crystalline HfO₂ with an oxide layer of 75% Sc and 25% Sm", "family": "dipole layers between amorphous silica and largely crystalline hafnia", "design": {"dopant": "Sm", "codopant": "Sc", "share": 75}, "added_cations_1e14_per_cm2": {"Sc": 5.44, "Sm": 1.81}, "method": "Learned potentials made this structure. NEP89 quenched the two films, and PET-MAD relaxed them, and then, with every mass set to 25 u, melted the middle of the stack at 5000 K, held it at 3200 K for 4.5 ps, cooled it to 1400 K in 9 ps and then to 100 K, and relaxed it. r²SCAN in our DFT code at 500 eV (PAW, Γ point, dipole correction) then relaxed it for up to 12 steps, towards 0.12 eV/Å. Atoms tagged 0 stayed where the potentials put them, and those tagged 2 moved as one body. The undoped stacks' and crystalline oxides' values were calculated beforehand in our DFT code, with the same PAW files. A threshold shift is the vacuum step of a blank, which is the same stack with a layer of HfO₂, less this stack's. The learned potential is poor for open 4f shells, so it melted Y in place of Sm, and only the DFT relaxation tells the two apart. There Sm is trivalent, with its 4f electrons held in the core, so their levels are left out of the gap.", "check_against_measurements": "This method missed its check: for six elements, differences between mean shifts were 0.32 V off, where 0.25 was allowed and predicting no change gives 0.44. That supports a large change's direction, and not its size. The other quantities are unchecked. Measured with Sc alone, in other stacks: −0.05 V for a whole film of its oxide, with fixed charge taken out (Adachi et al., ECS Transactions 11(4), 157, 2007). No measured shift was compared for Sm.", "limits": "There is no silicon channel, gate metal or fixed charge, and the layer was put at the interface by hand. The potentials have no explicit long-range electrostatics. PET-MAD's energies favour large dipoles more than r²SCAN's do, so it probably exaggerates differences between layers. The slab's free faces can set its gap. The melt's height is fixed by an assumed volume for each oxide, which the added thickness mostly repeats.", "note": "This is one small glass. Its step scatters from glass to glass by 0.6 to 1.2 V, depending on the layer, so only the mean of many is a prediction. A state's shares are as our DFT code divides it among the atoms, and another division would give other shares.", "caution": "Some of these results are doubtful; see the notes after them.", "zero_of_the_shifts": "The blank only adds HfO₂ to HfO₂, which should shift nothing, yet its vacuum step lies 0.26 ± 0.05 V from that of the stack with no layer, for an unknown cause. So the zero of these shifts is unsure by about that much, and those from the blank were mostly more negative than the measured ones. This layer's mean shift is negative from the blank and positive from the stack with no layer, so the calculation doesn't show which way it moves a threshold.", "threshold_shift_of_all_cells_V": {"mean": -0.193, "standard_error": 0.064, "cells": 128, "mean_from_the_stack_with_no_layer": 0.072}, "r2SCAN": {"vacuum_step_hafnia_less_silica_eV": -1.671, "slab_gap_eV": 4.123, "highest_filled_state_shares": {"O": 0.94, "Si": 0.03, "Hf": 0.0, "Sc": 0.02, "Sm": 0.01}, "lowest_empty_state_shares": {"O": 0.36, "Si": 0.0, "Hf": 0.33, "Sc": 0.28, "Sm": 0.03}, "threshold_shift_V": 0.581, "largest_force_left_eV_per_angstrom": 0.093, "dopants": {"Sc": {"effective_coordination_number": 5.0, "oxygen_bond_angstrom": 2.1, "share_of_its_oxygens_on_Si": 0.59, "share_of_its_oxygens_on_Hf": 0.48}, "Sm": {"effective_coordination_number": 5.71, "oxygen_bond_angstrom": 2.377, "share_of_its_oxygens_on_Si": 0.18, "share_of_its_oxygens_on_Hf": 0.73}}, "Si_O_Si_bridges": 40, "oxygens_on_one_Si": 16, "O_O_bonds": 0}, "structure_from_the_learned_potentials": {"cell_angstrom": [10.5, 10.5, 29.0], "elements": "O O O Si O O Si Si O O O O O O Si O O Si Si O O O Si O O Si Si Si Si O O O Si Si O O O O O O O O O Si O Si O O O O O O Si Si Si O Si O Si O Si O O Si O Si Si O O O O O O O Hf Hf O O O Hf O O O Hf O Hf Hf O O O O Hf O Hf O O Hf O Hf O Hf O O Hf O Hf O O O O O O Hf O O O O Hf Hf Hf O O O O O Hf O Hf O O O Hf Hf Hf O O Hf O Hf O O O O O O Sc O O Sm Sc Sm Sc O O O Sc Sc O O O O O O Sc", "tags": "01010100010011000111100111110000001010000111001100110011100000001111001121211112211112222111111121111222212212222111221122211112121121122122112111111111111111111111", "positions_angstrom": [[1.491, 1.993, 9.006], [2.115, 4.631, 10.128], [9.067, 2.102, 5.5], [6.053, 9.499, 11.007], [9.126, 8.83, 7.657], [2.526, 7.324, 10.156], [10.117, 4.784, 8.381], [3.852, 3.66, 6.669], [1.049, 8.034, 7.724], [4.76, 8.72, 10.402], [8.272, 7.332, 5.657], [5.706, 0.946, 8.227], [7.538, 2.249, 9.798], [0.442, 10.12, 9.117], [5.2, 6.271, 7.283], [8.322, 10.027, 5.462], [3.523, 3.583, 8.229], [0.733, 0.924, 9.983], [2.106, 5.988, 10.994], [6.763, 6.274, 13.279], [9.45, 7.601, 12.89], [2.605, 4.09, 5.756], [10.39, 8.672, 8.66], [1.648, 0.64, 11.312], [8.357, 6.251, 11.002], [8.897, 2.919, 10.474], [8.814, 0.589, 14.578], [6.914, 6.536, 11.658], [1.323, 4.971, 6.131], [8.034, 4.657, 5.854], [4.728, 7.453, 6.277], [4.507, 6.543, 8.731], [7.152, 0.854, 8.978], [3.943, 8.838, 6.573], [3.346, 1.376, 13.386], [4.949, 4.838, 6.579], [9.745, 4.259, 9.877], [9.481, 3.463, 7.677], [6.614, 1.457, 5.781], [8.233, 0.871, 7.759], [0.058, 4.29, 5.391], [7.104, 10.014, 9.865], [5.602, 10.408, 14.804], [3.843, 7.872, 9.382], [1.112, 4.947, 7.759], [1.286, 8.006, 6.112], [9.894, 1.632, 10.493], [3.251, 2.595, 10.923], [4.82, 10.1, 6.146], [6.773, 6.34, 7.544], [8.639, 3.344, 11.996], [10.036, 7.928, 10.055], [9.26, 3.594, 6.06], [5.319, 1.043, 6.636], [2.593, 3.185, 9.509], [5.692, 0.224, 11.952], [2.391, 1.857, 12.139], [9.29, 6.03, 7.742], [9.034, 8.709, 6.033], [0.013, 8.662, 5.383], [8.076, 6.075, 6.66], [2.578, 8.879, 5.723], [1.52, 6.485, 5.634], [8.101, 0.973, 6.136], [6.817, 8.234, 11.768], [4.527, 9.64, 15.714], [9.738, 7.036, 11.399], [5.381, 6.97, 18.814], [3.565, 8.89, 8.152], [4.25, 2.17, 6.24], [1.28, 2.73, 12.976], [9.299, 4.314, 15.033], [7.092, 5.246, 22.91], [10.34, 3.461, 18.612], [4.38, 5.483, 23.01], [4.793, 9.028, 19.211], [2.343, 3.489, 15.652], [1.374, 1.663, 17.188], [3.984, 8.366, 14.876], [4.496, 1.58, 23.05], [8.404, 0.132, 23.052], [3.143, 0.033, 15.995], [5.557, 3.516, 19.564], [9.831, 8.921, 19.245], [3.152, 8.582, 18.081], [7.161, 7.174, 22.224], [1.597, 3.439, 21.441], [5.458, 7.196, 23.443], [0.177, 3.363, 23.029], [6.242, 0.057, 19.348], [5.466, 2.311, 16.36], [2.824, 6.981, 14.153], [0.608, 8.66, 17.58], [2.039, 10.351, 17.834], [8.401, 1.236, 20.785], [3.79, 0.542, 18.687], [9.754, 8.954, 22.845], [2.765, 6.536, 19.984], [4.181, 5.103, 19.2], [9.253, 0.18, 18.508], [9.021, 2.078, 19.114], [8.22, 7.932, 23.617], [8.507, 6.056, 21.079], [9.37, 4.983, 22.604], [5.887, 1.83, 21.617], [6.831, 6.875, 17.284], [2.91, 1.99, 21.968], [5.09, 5.27, 21.195], [0.2, 7.077, 19.666], [2.525, 4.896, 22.447], [3.174, 10.372, 23.209], [8.679, 8.887, 21.135], [6.582, 3.752, 21.462], [8.433, 10.113, 13.376], [3.592, 9.396, 20.86], [8.053, 8.317, 18.318], [10.453, 6.643, 23.09], [4.369, 8.81, 22.679], [4.337, 4.023, 15.897], [5.283, 1.933, 18.352], [4.827, 3.53, 23.524], [5.688, 10.391, 23.17], [8.215, 3.17, 22.508], [2.396, 3.949, 19.658], [8.159, 3.796, 19.964], [9.508, 5.278, 19.308], [0.521, 5.527, 17.584], [9.581, 1.675, 22.386], [7.913, 1.974, 14.402], [0.402, 0.226, 22.997], [3.096, 5.589, 17.48], [1.714, 3.686, 17.673], [7.024, 10.49, 21.544], [1.811, 7.048, 18.226], [10.349, 1.235, 14.571], [3.073, 7.224, 22.905], [1.883, 0.094, 21.476], [3.817, 3.331, 17.837], [1.489, 6.701, 21.698], [5.994, 8.644, 21.276], [0.466, 1.787, 20.858], [0.242, 4.957, 21.038], [1.031, 8.67, 21.813], [1.119, 10.098, 19.646], [5.504, 9.203, 17.053], [5.089, 5.102, 12.929], [7.472, 2.018, 17.825], [4.075, 5.627, 14.67], [7.451, 3.43, 16.017], [7.515, 10.166, 17.547], [9.787, 6.26, 15.787], [9.762, 3.048, 13.537], [1.233, 6.866, 15.149], [8.493, 10.318, 15.936], [5.961, 5.087, 16.644], [1.871, 1.644, 14.998], [7.808, 8.298, 13.742], [5.355, 3.445, 14.058], [7.83, 7.421, 15.613], [5.704, 5.665, 11.099], [3.082, 6.008, 12.321], [8.352, 5.639, 17.668], [0.607, 6.166, 11.586], [5.528, 1.355, 13.546]]}, "structure_after_r2SCAN": {"cell_angstrom": [10.5, 10.5, 29.0], "elements": "O O O Si O O Si Si O O O O O O Si O O Si Si O O O Si O O Si Si Si Si O O O Si Si O O O O O O O O O Si O Si O O O O O O Si Si Si O Si O Si O Si O O Si O Si Si O O O O O O O Hf Hf O O O Hf O O O Hf O Hf Hf O O O O Hf O Hf O O Hf O Hf O Hf O O Hf O Hf O O O O O O Hf O O O O Hf Hf Hf O O O O O Hf O Hf O O O Hf Hf Hf O O Hf O Hf O O O O O O Sc O O Sm Sc Sm Sc O O O Sc Sc O O O O O O Sc", "tags": "01010100010011000111100111110000001010000111001100110011100000001111001121211112211112222111111121111222212212222111221122211112121121122122112111111111111111111111", "positions_angstrom": [[1.491, 1.993, 9.006], [2.023, 4.556, 10.079], [9.067, 2.102, 5.5], [6.118, 9.416, 10.918], [9.126, 8.83, 7.657], [2.512, 7.296, 10.094], [10.117, 4.784, 8.381], [3.852, 3.66, 6.669], [1.049, 8.034, 7.724], [4.75, 8.707, 10.394], [8.272, 7.332, 5.657], [5.706, 0.946, 8.227], [7.589, 2.212, 9.802], [0.355, 10.163, 9.078], [5.2, 6.271, 7.283], [8.322, 10.027, 5.462], [3.523, 3.583, 8.229], [0.76, 0.905, 9.974], [2.167, 5.926, 10.893], [6.745, 6.123, 13.076], [9.483, 7.339, 13.035], [2.605, 4.09, 5.756], [10.39, 8.672, 8.66], [1.813, 0.51, 11.162], [8.511, 6.228, 10.946], [8.924, 2.917, 10.468], [8.983, 0.14, 14.114], [7.008, 6.419, 11.484], [1.323, 4.971, 6.131], [8.034, 4.657, 5.854], [4.728, 7.453, 6.277], [4.507, 6.543, 8.731], [7.152, 0.854, 8.978], [3.943, 8.838, 6.573], [3.554, 1.194, 13.198], [4.949, 4.838, 6.579], [9.777, 4.238, 9.871], [9.481, 3.463, 7.677], [6.614, 1.457, 5.781], [8.233, 0.871, 7.759], [0.058, 4.29, 5.391], [7.133, 9.948, 9.758], [5.919, 9.76, 14.435], [3.842, 7.872, 9.368], [1.112, 4.947, 7.759], [1.286, 8.006, 6.112], [9.996, 1.672, 10.643], [3.381, 2.564, 10.813], [4.82, 10.1, 6.146], [6.773, 6.34, 7.544], [8.602, 3.359, 11.967], [10.143, 7.938, 10.11], [9.26, 3.594, 6.06], [5.319, 1.043, 6.636], [2.597, 3.154, 9.473], [5.822, 0.166, 11.849], [2.592, 1.71, 11.982], [9.29, 6.03, 7.742], [9.034, 8.709, 6.033], [0.013, 8.662, 5.383], [8.076, 6.075, 6.66], [2.578, 8.879, 5.723], [1.52, 6.485, 5.634], [8.101, 0.973, 6.136], [6.846, 8.098, 11.606], [4.727, 9.129, 15.33], [9.838, 7.016, 11.46], [5.413, 6.475, 18.474], [3.565, 8.89, 8.152], [4.25, 2.17, 6.24], [1.436, 2.517, 12.797], [9.489, 3.936, 14.697], [7.171, 4.673, 22.443], [10.377, 2.859, 18.088], [4.459, 4.91, 22.543], [4.855, 8.499, 18.798], [2.425, 3.02, 15.29], [1.498, 1.099, 16.74], [4.228, 7.851, 14.485], [4.576, 1.008, 22.582], [8.483, -0.441, 22.585], [3.346, -0.484, 15.568], [5.643, 2.91, 19.12], [9.923, 8.383, 18.813], [3.233, 8.025, 17.612], [7.24, 6.601, 21.756], [1.677, 2.866, 20.973], [5.537, 6.623, 22.976], [0.257, 2.791, 22.562], [6.335, -0.493, 18.913], [5.492, 1.71, 15.834], [2.955, 6.536, 13.95], [0.649, 8.148, 17.125], [2.133, 9.772, 17.381], [8.504, 0.632, 20.313], [3.851, -0.02, 18.288], [9.833, 8.381, 22.378], [2.794, 5.954, 19.482], [4.283, 4.541, 18.73], [9.355, -0.371, 17.947], [9.082, 1.493, 18.648], [8.3, 7.359, 23.149], [8.586, 5.483, 20.612], [9.449, 4.41, 22.136], [5.966, 1.257, 21.149], [6.866, 6.373, 16.996], [2.99, 1.417, 21.5], [5.169, 4.697, 20.728], [0.242, 6.539, 19.17], [2.605, 4.323, 21.98], [3.254, 9.8, 22.742], [8.758, 8.314, 20.667], [6.661, 3.179, 20.994], [8.549, 9.844, 12.807], [3.642, 8.818, 20.414], [8.127, 7.804, 17.938], [10.532, 6.07, 22.622], [4.448, 8.237, 22.212], [4.407, 3.529, 15.543], [5.35, 1.344, 17.891], [4.906, 2.958, 23.057], [5.767, 9.818, 22.702], [8.294, 2.597, 22.041], [2.477, 3.381, 19.208], [8.239, 3.218, 19.484], [9.611, 4.707, 18.823], [0.571, 4.945, 17.187], [9.66, 1.102, 21.919], [8.052, 1.509, 14.152], [0.481, -0.347, 22.53], [3.181, 4.985, 17.034], [1.778, 3.152, 17.26], [7.103, 9.917, 21.076], [1.867, 6.488, 17.664], [10.493, 0.774, 14.19], [3.152, 6.651, 22.438], [1.962, -0.479, 21.009], [3.901, 2.726, 17.418], [1.569, 6.128, 21.231], [6.074, 8.072, 20.809], [0.525, 1.239, 20.377], [0.316, 4.381, 20.556], [1.111, 8.097, 21.345], [1.202, 9.562, 19.182], [5.605, 8.7, 16.702], [5.288, 4.774, 12.608], [7.52, 1.404, 17.35], [4.176, 5.141, 14.348], [7.585, 3.121, 15.706], [7.639, 9.61, 17.031], [9.83, 6.041, 15.265], [9.911, 2.672, 13.239], [1.541, 6.49, 15.222], [8.599, 9.585, 15.291], [5.898, 4.563, 16.531], [1.996, 1.17, 14.688], [7.662, 8.25, 13.675], [5.733, 3.191, 13.831], [7.694, 7.032, 15.347], [5.941, 5.442, 10.826], [3.286, 5.786, 12.063], [8.408, 5.116, 17.208], [0.754, 6.191, 11.666], [5.783, 1.091, 13.561]]}, "notes_on_the_results": {"known_limit": "Where our DFT code holds a lanthanide's 4f shell in the core, it uses pslibrary's PAW files with an added f projector. That projector was set by agreement with VASP, so a repeat in VASP isn't wholly independent. "}, "run_times": ["melt and quench of 2 cells with the learned potential PET-MAD, 64 runs (164 atoms): 2,531 to 5,647 s each on 4 vCPUs (AMD EPYC, Intel Xeon).", "r²SCAN relaxation in our DFT code, 128 runs (164 atoms): 131 to 772 s each on 16 vCPUs (AMD EPYC, Intel Xeon).", "HSE06 single point in our DFT code, 4 runs (164 atoms): 539 to 1,003 s each on 16 vCPUs (AMD EPYC, Intel Xeon)."]}